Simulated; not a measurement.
{"formula": "K4PbF6", "space_group": "R-3c", "property": "dielectric response", "method": {"name": "r²SCAN perturbation theory, at 0 K", "program": "dft", "known_error": "In our tests of r²SCAN on salts of Pb or Bi, without spin–orbit coupling, no electronic permittivity under 10 was compared with a measurement."}, "notes": ["The indices and the reflectance, at normal incidence, hold well below the gap and above the vibrations, and the polarisability is by Clausius and Mossotti's relation. A single permittivity is a mean over directions, and the single index and the reflectance follow from the mean electronic permittivity. The principal indices are listed lowest first, and the birefringence is their spread.", "Tensors have x along a and y in the plane of a and b, and a Born tensor is that of the atom at its site's listed position, with a row for each direction of the field. An element's sites are numbered in the structure's order.", "The listed frequencies are harmonic, at Γ and transverse, with each degenerate set given once, and a negative one is imaginary. Stability away from Γ wasn't calculated.", "The remaining notes are on the crystal's structure and ground state.", "Without spin–orbit coupling, the gap in r²SCAN of a halide of Tl or Pb is typically about 10% too narrow.", "With spin–orbit coupling a gap in r²SCAN is usually too narrow, so it needn't be nearer the real one than the gap without."], "caution": "Some of these results are doubtful; see the notes after them.", "values": {"static_permittivity": null, "electronic_permittivity": 2.2, "ionic_permittivity": null, "refractive_index": 1.48, "principal_refractive_indices": [1.474, 1.474, 1.497], "birefringence": 0.022, "reflectance_below_the_gap": 0.038, "electronic_polarisability_Å3_per_formula_unit": 14.4, "static_permittivity_tensor": null, "electronic_permittivity_tensor": [[2.17, 0, 0], [0, 2.17, 0], [0, 0, 2.24]], "born_charges_e": [{"site": "K1", "mean": 1.13, "tensor": [[0.96, 0, 0], [0, 0.96, 0], [0, 0, 1.46]]}, {"site": "K2", "mean": 1.18, "tensor": [[1.16, 0, 0], [0, 1.24, 0.1], [0, 0.08, 1.14]]}, {"site": "Pb", "mean": 2.71, "tensor": [[2.59, 0.04, 0], [-0.04, 2.59, 0], [0, 0, 2.95]]}, {"site": "F", "mean": -1.23, "tensor": [[-0.95, 0.28, -0.21], [0.24, -1.44, 0.49], [-0.21, 0.48, -1.31]]}], "infrared_active_frequencies_cm-1": [-7, 8, 24, 75, 76, 93, 101, 107, 116, 127, 130, 148, 165, 189, 210, 231, 261], "permittivity_that_each_adds": null, "other_optical_frequencies_cm-1": [42, 45, 80, 84, 88, 97, 100, 110, 117, 126, 130, 131, 136, 138, 143, 170, 179, 198, 204, 217, 234, 293, 312, 363, 365], "highest_polar_longitudinal_frequency_cm-1": 348}, "structure": {"cell": {"a": 10.589, "c": 13.118}, "sites": [["K", "6a", 0, 0, 0.25], ["K", "18e", 0.3578, 0, 0.25], ["Pb", "6b", 0, 0, 0], ["F", "36f", 0.0301, 0.1955, 0.3897]], "relaxed_in": "r²SCAN", "starting_structure": "a calculated one from the Materials Cloud three-dimensional crystals database, as copied in the data set Massive Atomic Diversity"}, "ground_state": {"method": "r²SCAN", "program": "dft", "energy_above_hull_meV_per_atom": 57, "magnetic_order": "none"}, "notes_on_the_results": {"notes": ["The static permittivity is too unsure to count as a result. A polar vibration, at 7i cm⁻¹, is too near zero to tell whether the crystal would distort, since for such a vibration a real frequency under 28 cm⁻¹ can't be told from an imaginary one. From the electrons and the real vibrations alone, the static permittivity would be 16.6 in the plane of a and b and 8.08 along c, with a mean of 13.7.", "The lowest optical vibration's kinetic energy is 84% F and 14% K, and the highest one's 100% F.", "By site, the lowest vibration's kinetic energy is 84% F and 14% K2.", "The structure's symmetry forbids piezoelectricity."]}, "run_times": {"this_property": ["r²SCAN DFPT Γ-point phonons, permittivity and Born charges with their ground state (22 atoms, 3×3×3 k-mesh, further k-points of its own for the field's response): 37 s on 16 vCPUs (AMD EPYC)."]}}